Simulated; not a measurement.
{"material": "amorphous Al₈₆Hf₇Si₇ oxide", "nominal_atomic_percent": {"Al": 33.46, "Hf": 2.72, "O": 61.09, "Si": 2.72}, "how_its_cells_were_made": "The learned potential PET-MAD-S 1.6 cooled 6 melts of about 102 atoms (starting temperature 3000 to 3500 K) at 67 to 78 K/ps, with its pressure corrected to DFT's, to 45% of their starting temperature, and then to 300 K in a few ps. VASP, in r²SCAN+rVV10 without spin, then relaxed each glass's atoms and volume at 0 K. Springs kept the hot anions from pairing. So fast a quench leaves more disorder than a real glass has, and the composition may really crystallise or unmix.", "cell": "Number 2 of 6. One cell's values scatter about the glass's.", "atoms_in_the_cell": {"Al": 34, "Hf": 2, "O": 61, "Si": 3}, "structure": {"method": "A learned potential's quench, last relaxed in r²SCAN+rVV10 by our DFT code.", "cubic_cell_side_angstrom": 10.18, "positions_angstrom": {"Al": [[8.74, 3.39, 0.46], [6.68, 3.43, 2.44], [4.6, 6.6, 8.18], [0.95, 9.77, 0.34], [7.1, 0.53, 0.39], [5.94, 4.03, 7.79], [5.0, 1.57, 6.01], [4.12, 8.72, 9.92], [2.92, 3.46, 7.15], [9.66, 3.14, 3.24], [5.81, 8.34, 5.89], [7.1, 3.19, 5.4], [1.46, 8.12, 5.19], [4.15, 1.19, 1.53], [0.59, 6.34, 2.66], [2.46, 2.48, 3.87], [6.42, 6.04, 4.09], [4.09, 9.88, 4.32], [0.75, 7.98, 7.81], [3.21, 8.37, 2.27], [0.88, 4.87, 5.24], [2.98, 10.08, 7.16], [6.59, 6.01, 1.07], [7.16, 7.89, 8.82], [9.24, 6.32, 9.6], [8.73, 6.77, 6.34], [5.99, 8.61, 2.48], [3.71, 5.35, 2.68], [7.47, 0.82, 3.5], [4.43, 3.59, 0.45], [1.78, 2.6, 0.86], [3.65, 6.01, 5.62], [4.59, 1.35, 8.91], [9.13, 4.1, 7.6]], "Hf": [[1.92, 5.98, 10.18], [10.04, 1.31, 5.69]], "O": [[0.73, 6.35, 8.64], [3.67, 1.44, 4.66], [0.16, 9.88, 1.9], [5.76, 8.88, 4.22], [2.69, 4.26, 0.68], [2.89, 4.12, 3.5], [1.85, 3.28, 8.55], [8.86, 2.86, 5.01], [10.08, 7.87, 6.22], [5.44, 8.03, 8.96], [0.93, 1.33, 9.9], [2.54, 9.1, 0.81], [6.46, 1.52, 4.79], [1.95, 6.3, 5.19], [0.24, 7.83, 3.55], [8.87, 0.0, 4.12], [6.06, 1.07, 7.65], [4.99, 5.14, 1.37], [0.08, 4.92, 3.61], [2.94, 8.5, 4.03], [3.29, 7.06, 9.34], [0.97, 9.87, 4.73], [4.49, 9.84, 6.09], [4.35, 9.97, 2.58], [7.52, 4.48, 1.29], [7.09, 9.97, 2.06], [1.36, 0.83, 7.22], [3.59, 9.96, 8.76], [2.17, 8.52, 6.84], [4.64, 7.18, 6.48], [3.45, 2.02, 0.07], [0.71, 2.1, 3.93], [3.6, 5.09, 7.19], [0.33, 8.87, 9.22], [7.92, 1.97, 10.17], [2.55, 1.76, 2.23], [8.57, 0.55, 6.78], [6.77, 6.93, 2.62], [8.46, 6.93, 8.06], [5.25, 2.62, 1.84], [8.05, 2.32, 2.69], [5.33, 0.43, 0.21], [0.12, 6.32, 0.96], [5.23, 3.13, 9.11], [7.69, 7.02, 0.14], [1.79, 3.45, 5.79], [2.41, 6.58, 2.13], [5.38, 3.35, 6.18], [3.69, 1.82, 7.3], [4.75, 7.92, 1.37], [9.85, 2.51, 7.6], [7.64, 9.67, 9.2], [6.77, 4.32, 3.98], [7.2, 6.81, 5.44], [0.08, 3.22, 1.44], [9.12, 4.53, 9.31], [9.69, 5.22, 6.34], [6.98, 8.8, 7.06], [4.62, 6.01, 4.1], [5.92, 5.57, 8.59], [7.52, 3.84, 7.06]], "Si": [[7.35, 0.09, 7.66], [0.97, 1.94, 8.37], [10.18, 9.48, 3.43]]}}, "density": {"method": "The volume that VASP's r²SCAN+rVV10 gave after the learned potential's quench.", "known_error": "It was 4% from the measured density (root mean square) in 45 oxide glasses and dense films.", "g_per_cm3": 3.67}, "thermal_conductivity": {"method": "Calculated by the harmonic theory of Allen and Feldman, in r²SCAN+rVV10 without spin, by our plane-wave PAW DFT code. That relaxed the cell's atoms again at its volume, to 0.003 eV/Å, and found its force constants by perturbation theory, at 500 eV and Γ. They were interpolated to 4×4×4 wavevectors, with the long-ranged forces of the Born charges. A mode's diffusivity sums its couplings to the others by the heat flux, and we gave that sum's delta function a Gaussian's standard deviation of 1.5 meV, which is four spacings of the lower half of the modes. The modes have Bose–Einstein statistics, and the structure is frozen at every temperature. Anharmonicity, the long free paths of sound waves, any electrons' heat and a film's interfaces are left out.", "known_error": "It usually reads low, and it failed its check on films. For about 55 bulk oxide glasses at room temperature, it gave a median 0.8 of the measured value, and 0.65 to 1.1 for eight in ten. About a quarter of those were measured as diffusivities, which we multiplied by our own heat capacities. For 19 oxide and nitride films the median was 0.8 too, but that range was 0.5 to 1.6, and it predicted the changes between one laboratory's films no better than assuming none. In–Zn and In–Ga–Zn oxides read 0.45 to 0.75, and no oxide of Hf or Zr could be checked. Other temperatures are nearly unchecked, and the cold values can be much lower still, as Si₃N₄'s was at 100 K.", "at_300_k_w_per_m_k": 1.4, "along_x_y_and_z_at_300_k_w_per_m_k": [1.24, 1.36, 1.6], "by_temperature_w_per_m_k": {"100 K": 0.508, "150 K": 0.822, "200 K": 1.07, "250 K": 1.26, "300 K": 1.4, "400 K": 1.58, "500 K": 1.68, "600 K": 1.75}}, "dielectric_response": {"method": "Perturbation theory in r²SCAN+rVV10 by our DFT code, on a shifted 2×2×2 mesh, with the ions' part from the harmonic modes at Γ. One soft mode can dominate that part in a cell.", "known_error": "These weren't themselves checked against measurements. In 356 oxide cells both constants were a median 2% above those of a method in VASP, whose static constant erred by about 25% against measured oxides. That one was 1.6 to 1.8 times too high for five of nine films with much La or Zr, and only 0.4 to 0.6 of the four highest measured constants, those of Nb₂O₅, SrTa₂O₆, LaLuO₃ and a bismuth borate.", "electronic_dielectric_constant": 2.94, "static_dielectric_constant": 10.6, "mean_born_charges_e": {"Al": 2.83, "Hf": 4.44, "O": -1.88, "Si": 3.23}}, "run_times": ["r²SCAN+rVV10 relaxation, perturbation theory with a field and Allen–Feldman sums in our DFT code (100 atoms): 241 s on 16 vCPUs (AMD EPYC)."]}